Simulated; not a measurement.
{"formula": "CsAg3F6", "space_group": "P1", "property": "orbital make-up of the electronic states", "method": {"name": "r²SCAN, with Löwdin's projections of the states", "program": "our DFT code", "known_error": "In our tests on 61 crystals, our DFT code and VASP agreed within 0.05 eV on a centre and 1 point on a share nine times in ten, but another choice of orbitals often changes a share by 10 to 60% of itself, and typically moves a centre by 0.1 eV, or by 0.3 for an early metal's d and 0.7 for a metal's p."}, "notes": ["Our DFT code projects the states on free atoms' orbitals, made orthogonal by Löwdin's method, and our own script averages over energy, so counts and shares are approximate.", "A shell's centre is the mean energy of the middle 80% of its filled states, over all its element's atoms, and its marks are the means around their 10% and 90% points. Its count includes its share of the bonds, so a formally empty shell has one too.", "What a shell has below the lowest energy that is counted, as in the 2s bands of N, O and F, is left out, so its count can be short.", "Energies are from the valence-band top, and states are counted down to −12 eV, or −17 for Cs 5p. A shell may have gaps between its marks, so its centre is a mean and needn't be a level. Weight in a distant band can pull a mark far out, and the centre too.", "The shares of the highest filled and the lowest empty state are means over any states that are degenerate with them. Those within 0.3 eV can differ, since a flatter band nearby can outweigh that state.", "The rest of the states lies in shells that aren't named, such as most elements' outer s, or in no orbital, as between the atoms. Most metals' empty p shells aren't projected on, so their neighbours' counts and shares take in part of that weight.", "The empty d shell of Cs isn't projected on, so the other atoms' shares take in part of that weight.", "These states are calculated without spin–orbit coupling, which would split Cs 5p.", "The remaining notes are on the crystal's structure and ground state.", "r²SCAN can choose the wrong magnetic order, or give one to a crystal that really has none."], "caution": "The crystal's structure or ground state is in some doubt; see the notes after the results.", "values": {"filled_shells": {"Cs 5p": {"electrons_per_atom": 6.0, "centre_eV": -6.01, "lower_mark_eV": -6.4, "upper_mark_eV": -3.8}, "Ag 4d": {"electrons_per_atom": 9.5, "centre_eV": -2.09, "lower_mark_eV": -4.8, "upper_mark_eV": -0.6}, "F 2p": {"electrons_per_atom": 5.7, "centre_eV": -3.42, "lower_mark_eV": -5.4, "upper_mark_eV": -1.4}}, "shares_within_0.3_eV_of_the_valence_band_top_percent": {"Ag 4d": 60, "F 2p": 37, "the rest": 3}, "shares_within_0.3_eV_of_the_conduction_band_bottom_percent": {"Ag 4d": 58, "F 2p": 39, "the rest": 3}, "shares_of_the_highest_filled_state_percent": {"Ag 4d": 51, "F 2p": 46, "the rest": 3}, "shares_of_the_lowest_empty_state_percent": {"Ag 4d": 61, "F 2p": 36, "the rest": 3}}, "structure": {"cell": {"a": 6.105, "b": 6.075, "c": 6.207, "alpha": 118.62, "beta": 92.45, "gamma": 116.98}, "sites": [["Cs", "1a", 0, 0, 0], ["Ag", "1a", 0.2711, 0.5151, 0.7612], ["Ag", "1a", 0.4017, 0.8749, 0.406], ["Ag", "1a", 0.7601, 0.5172, 0.2626], ["F", "1a", 0.0196, 0.5224, 0.5135], ["F", "1a", 0.1283, 0.0618, 0.5049], ["F", "1a", 0.4685, 0.9725, 0.0612], ["F", "1a", 0.5127, 0.5109, 0.0111], ["F", "1a", 0.5481, 0.6279, 0.5068], ["F", "1a", 0.9784, 0.4763, 0.0144]], "relaxed_in": "r²SCAN", "starting_structure": "a calculated one from the Alexandria database"}, "ground_state": {"method": "r²SCAN", "program": "our DFT code", "energy_above_hull_meV_per_atom": 40, "magnetic_order": "antiferromagnetic"}, "notes_on_the_results": {"notes": ["The highest energy at which Cs 5p holds most of the states is −5.95 eV, with no empty range between that and the next filled states.", "The remaining notes are on the crystal's structure and ground state.", "Against the structure on which the magnetic orders were first compared, the lowest one's relaxation strains the crystal by up to 2.6% and shifts atoms by up to 0.08 Å.", "Without a U, the gap in r²SCAN of a compound with moments on an open d shell can be several times too narrow."]}, "run_times": {"this_property": ["Our DFT code, r²SCAN single point with density of states (20 atoms, 100 k-points, 567-point k-mesh for the density of states, spin-polarised): 7.5 min on 16 vCPUs (Intel Xeon)."]}}